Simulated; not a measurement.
{"material": "ZrVSi on GaP(001)", "family": "metallic compounds on III–V and II–VI semiconductors", "design": {"semiconductor": "GaP", "face": "(001)", "contact": "ZrVSi"}, "name": "ZrVSi on GaP(001)", "semiconductor": "GaP", "semiconductor_face": "(001)", "contact": "ZrVSi", "contact_structure": "relaxed from COD 9008332", "contact_space_group": "P4/nmm", "spin": "none, so any magnetic order is left out", "terminating_element": null, "segregated_element": null, "method": "Periodic cells of alternating semiconductor and contact, each with two interfaces and its own orientation of the contact, which takes the strain. The learned potential PET-MAD chose each cell's endings and arrangement. Our DFT code then relaxed all but the semiconductor's middle in r²SCAN (PAW, 480 eV). A barrier joins r²SCAN's Fermi level to the bulk's HSE06 band edges through the electrostatic potential in that middle, with spin–orbit coupling in the valence edge. It and the interface energy are means of the cell's two interfaces. The interface energy is against the bulk semiconductor and the strained contact, whose strain energy is the learned potential's, at the chemical potentials given, which are in the middle of any range that is left free, and against the pure element for any added atoms. That with no reservoir has each cell at the potentials that favour it least, of those that the two crystals allow. A relaxation has settled once its forces are under 0.12 eV/Å and the next step promises under 0.03 eV, or once they are under 0.35 eV/Å and two steps have gained under 0.03 eV.", "check_against_measurements": {"summary": "This method failed its comparison with measurements on such contacts. Against 47 published barriers of cleanly laid contacts on III–V crystals, nearly all pure metals and two on an antimony-covered face, it was 0.30 eV off (root mean square), and 0.19 eV too low on average. The difference between two contacts on one crystal was 0.22 eV off, which is worse than the 0.17 eV of predicting none, though the difference between two semiconductors under one metal did beat that. These compounds, the ordered alloys and interface energies are unchecked. So these values are this method's, and aren't known to be a real contact's.", "properties": {}}, "notes": ["every interface is clean and at 0 K; the search lets the outer 3 to 4 Å of each crystal mix, which for a reactive metal can take up most or all of the contact, as that may be only 11 Å thick", "the search is short and can miss the lowest arrangement, and the barriers have no image lowering or band bending", "the k-mesh is shifted to leave out the zone's centre, so states at a band's very edge aren't sampled; a negative barrier means that the Fermi level lies in the band, and its size is rough", "VASP supplied the band edges' small steps from the k-mesh to the true extrema, and the spin–orbit shift"], "caution": "Some of these results are doubtful; see the notes after them.", "electron_barrier_eV": 0.87, "hole_barrier_eV": 1.36, "hse06_band_gap_eV": 2.23, "interface_energy_J_per_m2": -0.17, "interface_energy_with_no_reservoir_J_per_m2": 1.8, "values_are": "means over the cells", "cells_without_a_result": 0, "barrier_standard_error_eV": 0.31, "barrier_standard_error_is": "from these cells' scatter", "chemical_potentials_against_the_elements_eV": {"Ga": -0.53, "P": -0.53, "Zr": -0.81, "V": -0.81, "Si": -0.81}, "cells": [{"contact_face": "(001)", "contact_strains_percent": [4.8, 4.8], "area_angstrom2": 74.3, "formula": "Ga40P45Si20V20Zr30", "electron_barrier_eV": 1.36, "hole_barrier_eV": 0.87, "interface_energy_J_per_m2": -0.4, "k_mesh": [4, 4, 1], "largest_force_eV_per_angstrom": 0.063, "relaxation_settled": true, "thickest_mixed_layer_angstrom": 0.0, "contact_atoms": 70, "contact_atoms_over_3.6_angstrom_from_the_semiconductors": 50, "structure_from_the_learned_potential": {"lattice_angstrom": [[3.854, 7.707, 0.0], [-7.707, 3.854, 0.0], [-4.614, -1.526, 40.324]], "species": ["Si", "Si", "Si", "Si", "Si", "Zr", "Zr", "Zr", "Zr", "Zr", "Zr", "Zr", "Zr", "Zr", "Zr", "P", "P", "P", "P", "P", "Ga", "Ga", "Ga", "Ga", "Ga", "P", "P", "P", "P", "P", "Ga", "Ga", "Ga", "Ga", "Ga", "P", "P", "P", "P", "P", "Ga", "Ga", "Ga", "Ga", "Ga", "P", "P", "P", "P", "P", "Ga", "Ga", "Ga", "Ga", "Ga", "P", "P", "P", "P", "P", "Ga", "Ga", "Ga", "Ga", "Ga", "P", "P", "P", "P", "P", "Ga", "Ga", "Ga", "Ga", "Ga", "P", "P", "P", "P", "P", "Ga", "Ga", "Ga", "Ga", "Ga", "P", "P", "P", "P", "P", "Ga", "Ga", "Ga", "Ga", "Ga", "P", "P", "P", "P", "P", "Zr", "Zr", "Zr", "Zr", "Zr", "Zr", "Zr", "Zr", "Zr", "Zr", "Si", "Si", "Si", "Si", "Si", "V", "V", "V", "V", "V", "V", "V", "V", "V", "V", "Si", "Si", "Si", "Si", "Si", "Zr", "Zr", "Zr", "Zr", "Zr", "Zr", "Zr", "Zr", "Zr", "Zr", "Si", "Si", "Si", "Si", "Si", "V", "V", "V", "V", "V", "V", "V", "V", "V", "V"], "cartesian_positions_angstrom": [[-3.47, 10.405, -14.22], [-4.247, 4.998, -14.221], [-1.932, 1.921, -14.226], [-1.153, 7.319, -14.215], [1.144, 4.23, -14.214], [-3.857, 7.702, -13.622], [-1.552, 4.622, -13.557], [1.543, 6.928, -13.558], [-0.782, 10.012, -13.52], [0.773, 1.538, -13.519], [-1.93, 1.927, -11.426], [-3.524, 10.345, -11.377], [-4.187, 5.068, -11.378], [1.171, 4.22, -11.422], [-1.172, 7.328, -11.423], [-3.855, 7.706, -11.052], [1.488, 6.91, -10.915], [-1.492, 4.648, -10.916], [-4.651, 2.33, -10.826], [-6.919, 5.377, -10.825], [2.615, 5.964, -8.867], [-2.618, 5.591, -8.866], [-2.344, 9.726, -8.81], [-5.364, 5.692, -8.814], [-1.932, 1.923, -8.759], [1.958, 3.904, -7.678], [-1.957, 7.657, -7.682], [-5.78, 3.856, -7.406], [-1.951, 3.858, -7.407], [1.954, 7.698, -7.406], [-0.05, 7.686, -6.168], [-3.857, 3.837, -6.065], [-3.851, 7.708, -6.186], [0.005, 0.017, -6.064], [0.051, 3.875, -6.167], [-3.854, 1.927, -4.769], [-3.854, 5.781, -4.769], [-3.854, 9.634, -4.769], [0.0, 1.927, -4.769], [0.0, 5.781, -4.769], [1.927, 5.781, -3.406], [-1.927, 1.927, -3.406], [-1.927, 5.781, -3.406], [-1.927, 9.634, -3.406], [-5.781, 5.781, -3.406], [1.927, 7.708, -2.044], [-1.927, 3.854, -2.044], [-1.927, 7.708, -2.044], [-5.781, 3.854, -2.044], [1.927, 3.854, -2.044], [-3.854, 7.708, -0.681], [0.0, 0.0, -0.681], [0.0, 3.854, -0.681], [0.0, 7.708, -0.681], [-3.854, 3.854, -0.681], [-3.854, 9.634, 0.681], [0.0, 1.927, 0.681], [0.0, 5.781, 0.681], [0.0, 9.634, 0.681], [-3.854, 5.781, 0.681], [-1.927, 5.781, 2.044], [-1.927, 9.634, 2.044], [-5.781, 5.781, 2.044], [1.927, 5.781, 2.044], [-1.927, 1.927, 2.044], [-1.927, 7.708, 3.406], [-5.781, 3.854, 3.406], [1.927, 3.854, 3.406], [1.927, 7.708, 3.406], [-1.927, 3.854, 3.406], [0.0, 3.854, 4.769], [0.0, 7.708, 4.769], [-3.854, 3.854, 4.769], [-3.854, 7.708, 4.769], [-3.854, 11.561, 4.769], [0.066, 5.762, 6.124], [-0.068, 9.65, 6.124], [-3.888, 5.775, 6.137], [-3.856, 9.634, 6.144], [0.032, 1.931, 6.138], [-1.964, 1.934, 7.383], [-1.891, 5.772, 7.383], [-1.975, 9.69, 7.556], [1.973, 5.726, 7.557], [-5.781, 5.779, 7.585], [-1.93, 7.666, 8.751], [1.928, 7.748, 8.753], [-1.929, 3.852, 8.738], [-5.724, 7.681, 9.065], [-5.84, 3.878, 9.065], [-0.002, 7.709, 10.112], [-0.106, 3.445, 10.166], [-3.751, 4.273, 10.166], [-0.203, 0.708, 10.224], [-3.652, 7.004, 10.225], [-0.408, 4.993, 12.176], [-3.446, 2.724, 12.178], [-2.723, 8.146, 12.268], [2.721, 7.277, 12.268], [-5.782, 5.786, 12.408], [-3.142, 5.45, 12.734], [-0.71, 2.261, 12.735], [-6.151, 3.103, 12.773], [-5.406, 8.467, 12.773], [0.003, 7.715, 12.778], [-0.378, 5.01, 14.874], [-3.465, 2.713, 14.876], [-2.695, 8.094, 14.912], [2.708, 7.336, 14.912], [-5.774, 5.787, 14.979], [-6.158, 3.083, 15.563], [-5.395, 8.493, 15.562], [-0.772, 2.321, 15.571], [-3.073, 5.4, 15.571], [0.005, 7.714, 15.575], [-1.531, 6.552, 17.327], [-3.851, 9.643, 17.325], [-2.316, 1.17, 17.328], [-4.61, 4.228, 17.326], [0.761, 3.495, 17.325], [-1.924, 3.86, 17.322], [-4.225, 6.952, 17.328], [1.157, 6.175, 17.327], [-1.15, 9.254, 17.327], [-7.33, 4.624, 17.328], [-0.384, 5.018, 19.05], [-2.69, 8.1, 19.044], [2.698, 7.33, 19.046], [-3.462, 2.703, 19.05], [-5.778, 5.788, 19.032], [-3.08, 5.404, 19.796], [-5.391, 8.486, 19.794], [0.004, 7.716, 19.8], [-6.162, 3.093, 19.795], [-0.765, 2.321, 19.8], [-0.379, 5.019, 21.886], [-2.691, 8.103, 21.881], [2.704, 7.334, 21.885], [-3.46, 2.708, 21.887], [-5.775, 5.79, 21.882], [-3.078, 5.409, 22.629], [-5.388, 8.489, 22.625], [0.005, 7.715, 22.628], [-6.16, 3.09, 22.628], [-0.764, 2.321, 22.644], [-1.532, 6.567, 24.346], [-3.856, 9.637, 24.345], [-2.326, 1.154, 24.348], [-4.621, 4.249, 24.347], [0.793, 3.49, 24.347], [-1.93, 3.875, 24.346], [-4.233, 6.949, 24.346], [1.161, 6.175, 24.352], [-1.154, 9.257, 24.346], [-7.309, 4.622, 24.345]]}, "structure_relaxed_in_r2scan": {"lattice_angstrom": [[3.854, 7.707, 0.0], [-7.707, 3.854, 0.0], [-4.616, -1.529, 40.396]], "species": ["Si", "Si", "Si", "Si", "Si", "Zr", "Zr", "Zr", "Zr", "Zr", "Zr", "Zr", "Zr", "Zr", "Zr", "P", "P", "P", "P", "P", "Ga", "Ga", "Ga", "Ga", "Ga", "P", "P", "P", "P", "P", "Ga", "Ga", "Ga", "Ga", "Ga", "P", "P", "P", "P", "P", "Ga", "Ga", "Ga", "Ga", "Ga", "P", "P", "P", "P", "P", "Ga", "Ga", "Ga", "Ga", "Ga", "P", "P", "P", "P", "P", "Ga", "Ga", "Ga", "Ga", "Ga", "P", "P", "P", "P", "P", "Ga", "Ga", "Ga", "Ga", "Ga", "P", "P", "P", "P", "P", "Ga", "Ga", "Ga", "Ga", "Ga", "P", "P", "P", "P", "P", "Ga", "Ga", "Ga", "Ga", "Ga", "P", "P", "P", "P", "P", "Zr", "Zr", "Zr", "Zr", "Zr", "Zr", "Zr", "Zr", "Zr", "Zr", "Si", "Si", "Si", "Si", "Si", "V", "V", "V", "V", "V", "V", "V", "V", "V", "V", "Si", "Si", "Si", "Si", "Si", "Zr", "Zr", "Zr", "Zr", "Zr", "Zr", "Zr", "Zr", "Zr", "Zr", "Si", "Si", "Si", "Si", "Si", "V", "V", "V", "V", "V", "V", "V", "V", "V", "V"], "cartesian_positions_angstrom": [[-3.457, 10.415, -14.249], [-4.256, 4.993, -14.248], [-1.929, 1.924, -14.248], [-1.143, 7.32, -14.253], [1.138, 4.234, -14.253], [-3.857, 7.704, -13.624], [-1.565, 4.64, -13.538], [1.56, 6.916, -13.538], [-0.784, 10.002, -13.49], [0.78, 1.553, -13.49], [-1.929, 1.924, -11.426], [-3.512, 10.351, -11.41], [-4.198, 5.059, -11.41], [1.164, 4.225, -11.44], [-1.167, 7.331, -11.438], [-3.855, 7.705, -11.043], [1.508, 6.906, -10.892], [-1.511, 4.65, -10.892], [-4.648, 2.315, -10.794], [-6.917, 5.388, -10.793], [2.635, 5.985, -8.867], [-2.638, 5.574, -8.867], [-2.34, 9.726, -8.818], [-5.368, 5.688, -8.819], [-1.928, 1.926, -8.76], [1.955, 3.916, -7.692], [-1.956, 7.644, -7.692], [-5.78, 3.854, -7.397], [-1.961, 3.848, -7.401], [1.962, 7.711, -7.4], [-0.052, 7.681, -6.178], [-3.861, 3.834, -6.062], [-3.854, 7.707, -6.195], [0.008, 0.019, -6.062], [0.052, 3.88, -6.177], [-3.854, 1.927, -4.769], [-3.854, 5.781, -4.769], [-3.854, 9.634, -4.769], [0.0, 1.927, -4.769], [0.0, 5.781, -4.769], [1.927, 5.781, -3.406], [-1.927, 1.927, -3.406], [-1.927, 5.781, -3.406], [-1.927, 9.634, -3.406], [-5.781, 5.781, -3.406], [1.927, 7.708, -2.044], [-1.927, 3.854, -2.044], [-1.927, 7.708, -2.044], [-5.781, 3.854, -2.044], [1.927, 3.854, -2.044], [-3.854, 7.708, -0.681], [0.0, 0.0, -0.681], [0.0, 3.854, -0.681], [0.0, 7.708, -0.681], [-3.854, 3.854, -0.681], [-3.854, 9.634, 0.681], [0.0, 1.927, 0.681], [0.0, 5.781, 0.681], [0.0, 9.634, 0.681], [-3.854, 5.781, 0.681], [-1.927, 5.781, 2.044], [-1.927, 9.634, 2.044], [-5.781, 5.781, 2.044], [1.927, 5.781, 2.044], [-1.927, 1.927, 2.044], [-1.927, 7.708, 3.406], [-5.781, 3.854, 3.406], [1.927, 3.854, 3.406], [1.927, 7.708, 3.406], [-1.927, 3.854, 3.406], [0.0, 3.854, 4.769], [0.0, 7.708, 4.769], [-3.854, 3.854, 4.769], [-3.854, 7.708, 4.769], [-3.854, 11.561, 4.769], [0.077, 5.764, 6.117], [-0.076, 9.651, 6.118], [-3.881, 5.774, 6.132], [-3.853, 9.635, 6.141], [0.028, 1.934, 6.132], [-1.972, 1.939, 7.371], [-1.881, 5.77, 7.37], [-1.98, 9.692, 7.563], [1.981, 5.726, 7.562], [-5.78, 5.782, 7.58], [-1.917, 7.656, 8.737], [1.919, 7.76, 8.737], [-1.926, 3.855, 8.719], [-5.709, 7.682, 9.065], [-5.85, 3.884, 9.066], [0.001, 7.71, 10.098], [-0.103, 3.448, 10.158], [-3.747, 4.268, 10.159], [-0.218, 0.725, 10.213], [-3.633, 6.988, 10.215], [-0.39, 4.996, 12.128], [-3.458, 2.723, 12.129], [-2.721, 8.131, 12.225], [2.726, 7.297, 12.227], [-5.777, 5.787, 12.377], [-3.13, 5.441, 12.748], [-0.716, 2.278, 12.747], [-6.15, 3.101, 12.767], [-5.404, 8.473, 12.768], [0.003, 7.714, 12.762], [-0.367, 5.006, 14.822], [-3.478, 2.717, 14.822], [-2.712, 8.078, 14.869], [2.72, 7.351, 14.869], [-5.777, 5.788, 14.955], [-6.16, 3.074, 15.581], [-5.392, 8.502, 15.581], [-0.78, 2.334, 15.58], [-3.065, 5.389, 15.58], [0.004, 7.715, 15.58], [-1.525, 6.551, 17.317], [-3.849, 9.643, 17.322], [-2.319, 1.172, 17.319], [-4.605, 4.217, 17.321], [0.76, 3.506, 17.321], [-1.923, 3.86, 17.325], [-4.218, 6.946, 17.318], [1.155, 6.186, 17.319], [-1.144, 9.245, 17.319], [-7.334, 4.63, 17.318], [-0.381, 5.021, 19.051], [-2.69, 8.098, 19.041], [2.7, 7.334, 19.044], [-3.462, 2.701, 19.053], [-5.776, 5.788, 19.025], [-3.081, 5.402, 19.838], [-5.389, 8.484, 19.833], [0.005, 7.715, 19.84], [-6.162, 3.094, 19.835], [-0.762, 2.322, 19.845], [-0.379, 5.015, 21.881], [-2.692, 8.102, 21.875], [2.702, 7.333, 21.879], [-3.46, 2.707, 21.884], [-5.778, 5.788, 21.875], [-3.076, 5.407, 22.676], [-5.385, 8.487, 22.667], [0.001, 7.716, 22.671], [-6.163, 3.09, 22.673], [-0.764, 2.321, 22.697], [-1.53, 6.571, 24.406], [-3.856, 9.632, 24.404], [-2.336, 1.15, 24.403], [-4.62, 4.248, 24.398], [0.806, 3.492, 24.402], [-1.924, 3.881, 24.404], [-4.222, 6.953, 24.404], [1.163, 6.174, 24.398], [-1.165, 9.253, 24.404], [-7.313, 4.615, 24.404]]}}, {"contact_face": "(001)", "contact_strains_percent": [4.8, 4.8], "area_angstrom2": 59.4, "formula": "Ga32P36Si16V16Zr24", "electron_barrier_eV": 0.31, "hole_barrier_eV": 1.92, "interface_energy_J_per_m2": -0.08, "k_mesh": [4, 4, 1], "largest_force_eV_per_angstrom": 0.081, "relaxation_settled": true, "thickest_mixed_layer_angstrom": 0.0, "contact_atoms": 56, "contact_atoms_over_3.6_angstrom_from_the_semiconductors": 40, "structure_from_the_learned_potential": {"lattice_angstrom": [[7.707, 0.0, 0.0], [0.0, 7.707, 0.0], [1.93, 1.934, 39.632]], "species": ["Si", "Si", "Si", "Si", "Zr", "Zr", "Zr", "Zr", "Zr", "Zr", "Zr", "Zr", "P", "P", "P", "P", "Ga", "Ga", "Ga", "Ga", "P", "P", "P", "P", "Ga", "Ga", "Ga", "Ga", "P", "P", "P", "P", "Ga", "Ga", "Ga", "Ga", "P", "P", "P", "P", "Ga", "Ga", "Ga", "Ga", "P", "P", "P", "P", "Ga", "Ga", "Ga", "Ga", "P", "P", "P", "P", "Ga", "Ga", "Ga", "Ga", "P", "P", "P", "P", "Ga", "Ga", "Ga", "Ga", "P", "P", "P", "P", "Ga", "Ga", "Ga", "Ga", "P", "P", "P", "P", "Zr", "Zr", "Zr", "Zr", "Zr", "Zr", "Zr", "Zr", "Si", "Si", "Si", "Si", "V", "V", "V", "V", "V", "V", "V", "V", "Si", "Si", "Si", "Si", "Zr", "Zr", "Zr", "Zr", "Zr", "Zr", "Zr", "Zr", "Si", "Si", "Si", "Si", "V", "V", "V", "V", "V", "V", "V", "V"], "cartesian_positions_angstrom": [[1.928, 0.001, -13.884], [5.782, 3.854, -13.884], [5.782, 0.001, -13.884], [1.928, 3.854, -13.884], [3.856, 1.929, -13.14], [0.003, 1.929, -13.14], [0.003, 5.783, -13.14], [3.856, 5.783, -13.14], [1.928, 7.708, -11.128], [5.782, 7.708, -11.128], [1.928, 3.855, -11.128], [5.782, 3.855, -11.128], [3.855, 5.783, -10.425], [0.002, 5.783, -10.426], [3.855, 1.929, -10.425], [0.001, 1.929, -10.426], [1.928, 1.925, -8.845], [1.928, 5.778, -8.845], [5.781, 1.925, -8.845], [5.781, 5.778, -8.845], [1.928, -0.003, -7.491], [1.926, 3.85, -7.491], [5.779, -0.003, -7.492], [5.78, 3.85, -7.492], [3.854, 3.855, -6.103], [3.854, 0.001, -6.102], [-0.0, 3.855, -6.103], [-0.0, 0.001, -6.103], [3.854, 5.781, -4.769], [3.854, 1.927, -4.769], [0.0, 5.781, -4.769], [0.0, 1.927, -4.769], [5.781, 1.927, -3.406], [5.781, 5.781, -3.406], [1.927, 1.927, -3.406], [1.927, 5.781, -3.406], [5.781, 3.854, -2.044], [5.781, 0.0, -2.044], [1.927, 3.854, -2.044], [1.927, 0.0, -2.044], [0.0, 0.0, -0.681], [0.0, 3.854, -0.681], [3.854, 0.0, -0.681], [3.854, 3.854, -0.681], [0.0, 1.927, 0.681], [0.0, 5.781, 0.681], [3.854, 1.927, 0.681], [3.854, 5.781, 0.681], [1.927, 5.781, 2.044], [1.927, 1.927, 2.044], [5.781, 5.781, 2.044], [5.781, 1.927, 2.044], [1.927, 0.0, 3.406], [1.927, 3.854, 3.406], [5.781, 0.0, 3.406], [5.781, 3.854, 3.406], [3.854, 3.854, 4.769], [3.854, 0.0, 4.769], [7.708, 3.854, 4.769], [7.708, 0.0, 4.769], [3.852, 5.78, 6.152], [3.852, 1.926, 6.152], [7.705, 5.78, 6.152], [7.705, 1.926, 6.152], [5.779, 1.928, 7.484], [5.779, 5.781, 7.484], [1.925, 1.927, 7.484], [1.925, 5.781, 7.484], [5.781, 3.853, 8.87], [1.927, 7.707, 8.87], [5.781, 7.707, 8.87], [1.927, 3.853, 8.87], [3.855, 7.704, 10.219], [0.001, 7.704, 10.219], [0.001, 3.85, 10.219], [3.855, 3.85, 10.219], [0.004, 1.922, 11.8], [0.004, 5.776, 11.8], [3.858, 5.776, 11.8], [3.858, 1.922, 11.8], [1.931, 7.702, 12.505], [5.784, 7.702, 12.505], [5.784, 3.848, 12.505], [1.931, 3.848, 12.505], [0.005, 1.932, 14.52], [0.005, 5.786, 14.52], [3.859, 1.932, 14.52], [3.859, 5.786, 14.52], [5.784, 0.004, 15.26], [1.93, 0.004, 15.26], [1.93, 3.857, 15.26], [5.784, 3.857, 15.26], [3.855, 0.005, 16.996], [3.855, 3.858, 16.996], [0.001, 0.005, 16.996], [0.001, 3.858, 16.996], [5.783, 1.931, 16.998], [5.783, 5.785, 16.998], [1.929, 1.931, 16.998], [1.929, 5.785, 16.998], [3.858, 1.931, 18.714], [3.858, 5.785, 18.714], [0.004, 1.931, 18.714], [0.004, 5.785, 18.714], [5.786, 0.006, 19.461], [5.786, 3.86, 19.461], [1.932, 0.006, 19.461], [1.932, 3.86, 19.461], [3.859, 1.936, 21.554], [3.859, 5.789, 21.554], [0.006, 1.936, 21.554], [0.006, 5.789, 21.554], [5.784, 0.008, 22.297], [5.784, 3.861, 22.297], [1.93, 0.008, 22.297], [1.93, 3.861, 22.297], [3.855, 0.008, 24.012], [3.855, 3.862, 24.012], [0.001, 0.008, 24.012], [0.001, 3.862, 24.012], [5.784, 1.935, 24.01], [5.784, 5.788, 24.01], [1.93, 1.935, 24.01], [1.93, 5.788, 24.01]]}, "structure_relaxed_in_r2scan": {"lattice_angstrom": [[7.707, 0.0, 0.0], [0.0, 7.707, 0.0], [1.928, 1.933, 39.674]], "species": ["Si", "Si", "Si", "Si", "Zr", "Zr", "Zr", "Zr", "Zr", "Zr", "Zr", "Zr", "P", "P", "P", "P", "Ga", "Ga", "Ga", "Ga", "P", "P", "P", "P", "Ga", "Ga", "Ga", "Ga", "P", "P", "P", "P", "Ga", "Ga", "Ga", "Ga", "P", "P", "P", "P", "Ga", "Ga", "Ga", "Ga", "P", "P", "P", "P", "Ga", "Ga", "Ga", "Ga", "P", "P", "P", "P", "Ga", "Ga", "Ga", "Ga", "P", "P", "P", "P", "Ga", "Ga", "Ga", "Ga", "P", "P", "P", "P", "Ga", "Ga", "Ga", "Ga", "P", "P", "P", "P", "Zr", "Zr", "Zr", "Zr", "Zr", "Zr", "Zr", "Zr", "Si", "Si", "Si", "Si", "V", "V", "V", "V", "V", "V", "V", "V", "Si", "Si", "Si", "Si", "Zr", "Zr", "Zr", "Zr", "Zr", "Zr", "Zr", "Zr", "Si", "Si", "Si", "Si", "V", "V", "V", "V", "V", "V", "V", "V"], "cartesian_positions_angstrom": [[1.929, 0.0, -13.906], [5.782, 3.854, -13.906], [5.782, 0.0, -13.906], [1.929, 3.854, -13.906], [3.856, 1.927, -13.154], [0.002, 1.927, -13.154], [0.002, 5.781, -13.154], [3.856, 5.781, -13.154], [1.927, 7.708, -11.162], [5.781, 7.708, -11.162], [1.927, 3.855, -11.162], [5.781, 3.855, -11.162], [3.854, 5.782, -10.446], [0.001, 5.782, -10.446], [3.854, 1.928, -10.446], [0.001, 1.929, -10.446], [1.927, 1.926, -8.87], [1.927, 5.78, -8.87], [5.781, 1.926, -8.87], [5.781, 5.78, -8.87], [1.927, -0.001, -7.503], [1.927, 3.852, -7.503], [5.781, -0.001, -7.503], [5.781, 3.852, -7.503], [3.854, 3.853, -6.134], [3.854, -0.0, -6.134], [0.0, 3.853, -6.134], [0.0, -0.0, -6.134], [3.854, 5.781, -4.769], [3.854, 1.927, -4.769], [0.0, 5.781, -4.769], [0.0, 1.927, -4.769], [5.781, 1.927, -3.406], [5.781, 5.781, -3.406], [1.927, 1.927, -3.406], [1.927, 5.781, -3.406], [5.781, 3.854, -2.044], [5.781, 0.0, -2.044], [1.927, 3.854, -2.044], [1.927, 0.0, -2.044], [0.0, 0.0, -0.681], [0.0, 3.854, -0.681], [3.854, 0.0, -0.681], [3.854, 3.854, -0.681], [0.0, 1.927, 0.681], [0.0, 5.781, 0.681], [3.854, 1.927, 0.681], [3.854, 5.781, 0.681], [1.927, 5.781, 2.044], [1.927, 1.927, 2.044], [5.781, 5.781, 2.044], [5.781, 1.927, 2.044], [1.927, 0.0, 3.406], [1.927, 3.854, 3.406], [5.781, 0.0, 3.406], [5.781, 3.854, 3.406], [3.854, 3.854, 4.769], [3.854, 0.0, 4.769], [7.708, 3.854, 4.769], [7.708, 0.0, 4.769], [3.854, 5.78, 6.132], [3.854, 1.927, 6.132], [7.708, 5.78, 6.132], [7.708, 1.927, 6.132], [5.781, 1.926, 7.497], [5.781, 5.78, 7.497], [1.927, 1.926, 7.497], [1.927, 5.78, 7.497], [5.781, 3.853, 8.867], [1.928, 7.706, 8.867], [5.781, 7.706, 8.867], [1.928, 3.853, 8.867], [3.855, 7.706, 10.234], [0.001, 7.706, 10.234], [0.001, 3.852, 10.234], [3.855, 3.852, 10.234], [0.003, 1.925, 11.809], [0.003, 5.778, 11.809], [3.857, 5.778, 11.809], [3.857, 1.925, 11.809], [1.93, 7.703, 12.522], [5.784, 7.703, 12.522], [5.784, 3.85, 12.522], [1.93, 3.85, 12.522], [0.003, 1.934, 14.515], [0.003, 5.787, 14.515], [3.857, 1.934, 14.515], [3.857, 5.787, 14.515], [5.784, 0.006, 15.266], [1.93, 0.006, 15.266], [1.93, 3.859, 15.266], [5.784, 3.859, 15.266], [3.857, 0.006, 16.984], [3.857, 3.859, 16.984], [0.003, 0.006, 16.984], [0.003, 3.859, 16.984], [5.784, 1.933, 16.986], [5.784, 5.787, 16.986], [1.93, 1.933, 16.986], [1.93, 5.787, 16.986], [3.857, 1.933, 18.715], [3.857, 5.786, 18.715], [0.003, 1.933, 18.715], [0.003, 5.786, 18.715], [5.784, 0.006, 19.483], [5.784, 3.86, 19.483], [1.93, 0.006, 19.483], [1.93, 3.86, 19.483], [3.857, 1.933, 21.546], [3.857, 5.787, 21.546], [0.003, 1.933, 21.546], [0.003, 5.787, 21.546], [5.784, 0.006, 22.315], [5.784, 3.86, 22.315], [1.93, 0.006, 22.315], [1.93, 3.86, 22.315], [3.857, 0.007, 24.048], [3.857, 3.86, 24.048], [0.003, 0.007, 24.048], [0.003, 3.86, 24.048], [5.784, 1.934, 24.046], [5.784, 5.787, 24.046], [1.93, 1.934, 24.046], [1.93, 5.787, 24.046]]}}, {"contact_face": "(101)", "contact_strains_percent": [4.8, -5.0], "area_angstrom2": 59.4, "formula": "Ga32P36Si12V14Zr20", "electron_barrier_eV": 0.95, "hole_barrier_eV": 1.28, "interface_energy_J_per_m2": -0.02, "rough_electron_barriers_at_the_semiconductors_upper_and_lower_faces_from_the_field_in_its_middle_eV": [0.74, 1.16], "k_mesh": [4, 4, 1], "largest_force_eV_per_angstrom": 0.051, "relaxation_settled": true, "thickest_mixed_layer_angstrom": 1.7, "contact_atoms": 46, "contact_atoms_over_3.6_angstrom_from_the_semiconductors": 22, "structure_from_the_learned_potential": {"lattice_angstrom": [[7.707, 0.0, 0.0], [0.0, 7.707, 0.0], [0.409, 2.94, 36.036]], "species": ["V", "V", "Si", "Si", "Si", "Si", "V", "V", "Zr", "Zr", "Zr", "Zr", "V", "Zr", "P", "P", "P", "P", "Zr", "Ga", "Ga", "Ga", "Ga", "P", "P", "P", "P", "Ga", "Ga", "Ga", "Ga", "P", "P", "P", "P", "Ga", "Ga", "Ga", "Ga", "P", "P", "P", "P", "Ga", "Ga", "Ga", "Ga", "P", "P", "P", "P", "Ga", "Ga", "Ga", "Ga", "P", "P", "P", "P", "Ga", "Ga", "Ga", "Ga", "P", "P", "P", "P", "Ga", "Ga", "Ga", "Ga", "P", "P", "P", "P", "Ga", "Ga", "Ga", "Ga", "Zr", "P", "P", "P", "P", "Zr", "V", "Zr", "Zr", "Zr", "Zr", "V", "V", "Si", "Si", "Si", "Si", "V", "V", "Zr", "Zr", "Zr", "Zr", "V", "V", "Si", "Si", "Si", "Si", "V", "V", "Zr", "Zr", "Zr", "Zr"], "cartesian_positions_angstrom": [[1.556, 6.948, -15.03], [5.41, 6.949, -15.051], [3.483, 0.742, -14.252], [7.346, 0.748, -14.21], [5.418, 4.592, -14.146], [1.552, 4.632, -14.113], [7.266, 6.11, -13.473], [3.532, 6.092, -13.484], [3.494, 3.171, -12.887], [7.355, 3.151, -12.865], [1.642, 0.535, -12.282], [5.331, 0.606, -12.282], [5.542, 5.327, -11.643], [1.359, 5.282, -11.378], [7.228, 7.039, -11.232], [5.451, 2.958, -11.071], [3.574, 6.683, -11.113], [1.698, 2.756, -10.914], [3.807, 4.316, -9.523], [6.462, 5.655, -9.117], [2.433, 1.856, -8.774], [5.112, 1.852, -8.784], [1.341, 5.675, -8.638], [5.814, 7.607, -7.68], [5.717, 3.814, -7.531], [1.923, 7.669, -7.505], [1.987, 3.764, -7.364], [3.898, 3.86, -6.031], [3.901, -0.042, -6.184], [-0.041, 3.852, -6.12], [-0.035, 0.048, -6.174], [3.854, 5.781, -4.769], [3.854, 1.927, -4.769], [0.0, 5.781, -4.769], [0.0, 1.927, -4.769], [5.781, 1.927, -3.406], [5.781, 5.781, -3.406], [1.927, 1.927, -3.406], [1.927, 5.781, -3.406], [5.781, 3.854, -2.044], [5.781, 0.0, -2.044], [1.927, 3.854, -2.044], [1.927, 0.0, -2.044], [0.0, 0.0, -0.681], [0.0, 3.854, -0.681], [3.854, 0.0, -0.681], [3.854, 3.854, -0.681], [0.0, 1.927, 0.681], [0.0, 5.781, 0.681], [3.854, 1.927, 0.681], [3.854, 5.781, 0.681], [1.927, 5.781, 2.044], [1.927, 1.927, 2.044], [5.781, 5.781, 2.044], [5.781, 1.927, 2.044], [1.927, 0.0, 3.406], [1.927, 3.854, 3.406], [5.781, 0.0, 3.406], [5.781, 3.854, 3.406], [3.854, 3.854, 4.769], [3.854, 0.0, 4.769], [7.708, 3.854, 4.769], [7.708, 0.0, 4.769], [3.852, 5.773, 6.126], [3.877, 1.934, 6.139], [7.712, 5.773, 6.138], [7.684, 1.929, 6.166], [1.944, 1.965, 7.442], [1.94, 5.761, 7.481], [5.773, 5.785, 7.462], [5.763, 1.97, 7.552], [5.734, -0.01, 8.847], [1.961, 0.029, 8.869], [5.759, 3.914, 8.899], [1.933, 3.829, 8.94], [7.665, 7.179, 10.031], [3.895, 7.06, 10.176], [7.631, 4.416, 10.243], [3.939, 4.376, 10.379], [2.012, 1.969, 10.958], [7.718, 0.813, 12.137], [3.88, 0.616, 12.224], [2.061, 4.367, 12.344], [5.731, 4.507, 12.419], [0.102, 5.995, 12.572], [3.836, 5.948, 12.711], [3.937, 2.96, 13.413], [0.008, 3.047, 13.432], [5.824, 0.401, 14.042], [1.959, 0.396, 14.067], [2.036, 5.135, 14.62], [5.768, 5.159, 14.691], [3.891, 6.644, 15.285], [0.045, 6.62, 15.301], [1.966, 2.805, 15.403], [5.824, 2.803, 15.415], [0.046, 4.309, 16.207], [3.887, 4.301, 16.239], [0.045, 1.383, 16.665], [3.893, 1.379, 16.665], [5.821, 6.582, 17.286], [1.972, 6.584, 17.283], [5.823, 3.654, 17.81], [1.964, 3.65, 17.81], [0.046, 5.17, 18.58], [3.894, 5.175, 18.597], [5.824, 1.311, 18.616], [1.964, 1.314, 18.626], [0.039, 2.831, 19.419], [3.892, 2.832, 19.392], [0.046, 7.611, 19.918], [3.892, 7.615, 19.922], [5.834, 5.104, 20.536], [1.961, 5.11, 20.545]]}, "structure_relaxed_in_r2scan": {"lattice_angstrom": [[7.707, 0.0, 0.0], [0.0, 7.707, 0.0], [0.378, 2.998, 36.023]], "species": ["V", "V", "Si", "Si", "Si", "Si", "V", "V", "Zr", "Zr", "Zr", "Zr", "V", "Zr", "P", "P", "P", "P", "Zr", "Ga", "Ga", "Ga", "Ga", "P", "P", "P", "P", "Ga", "Ga", "Ga", "Ga", "P", "P", "P", "P", "Ga", "Ga", "Ga", "Ga", "P", "P", "P", "P", "Ga", "Ga", "Ga", "Ga", "P", "P", "P", "P", "Ga", "Ga", "Ga", "Ga", "P", "P", "P", "P", "Ga", "Ga", "Ga", "Ga", "P", "P", "P", "P", "Ga", "Ga", "Ga", "Ga", "P", "P", "P", "P", "Ga", "Ga", "Ga", "Ga", "Zr", "P", "P", "P", "P", "Zr", "V", "Zr", "Zr", "Zr", "Zr", "V", "V", "Si", "Si", "Si", "Si", "V", "V", "Zr", "Zr", "Zr", "Zr", "V", "V", "Si", "Si", "Si", "Si", "V", "V", "Zr", "Zr", "Zr", "Zr"], "cartesian_positions_angstrom": [[1.59, 6.924, -15.043], [5.455, 6.922, -15.041], [3.522, 0.714, -14.266], [7.381, 0.713, -14.224], [5.462, 4.577, -14.15], [1.591, 4.61, -14.127], [7.316, 6.088, -13.479], [3.567, 6.079, -13.509], [3.53, 3.144, -12.899], [7.392, 3.115, -12.855], [1.675, 0.536, -12.303], [5.372, 0.628, -12.297], [5.539, 5.312, -11.661], [1.427, 5.275, -11.43], [7.25, 7.003, -11.275], [5.472, 2.951, -11.07], [3.612, 6.726, -11.166], [1.747, 2.759, -10.926], [3.779, 4.281, -9.558], [6.453, 5.692, -9.142], [2.458, 1.858, -8.779], [5.13, 1.89, -8.794], [1.342, 5.691, -8.692], [5.797, 7.625, -7.678], [5.723, 3.847, -7.524], [1.92, 7.666, -7.515], [1.967, 3.782, -7.389], [3.881, 3.866, -6.057], [3.893, -0.042, -6.194], [-0.041, 3.848, -6.13], [-0.04, 0.048, -6.188], [3.854, 5.781, -4.769], [3.854, 1.927, -4.769], [0.0, 5.781, -4.769], [0.0, 1.927, -4.769], [5.781, 1.927, -3.406], [5.781, 5.781, -3.406], [1.927, 1.927, -3.406], [1.927, 5.781, -3.406], [5.781, 3.854, -2.044], [5.781, 0.0, -2.044], [1.927, 3.854, -2.044], [1.927, 0.0, -2.044], [0.0, 0.0, -0.681], [0.0, 3.854, -0.681], [3.854, 0.0, -0.681], [3.854, 3.854, -0.681], [0.0, 1.927, 0.681], [0.0, 5.781, 0.681], [3.854, 1.927, 0.681], [3.854, 5.781, 0.681], [1.927, 5.781, 2.044], [1.927, 1.927, 2.044], [5.781, 5.781, 2.044], [5.781, 1.927, 2.044], [1.927, 0.0, 3.406], [1.927, 3.854, 3.406], [5.781, 0.0, 3.406], [5.781, 3.854, 3.406], [3.854, 3.854, 4.769], [3.854, 0.0, 4.769], [7.708, 3.854, 4.769], [7.708, 0.0, 4.769], [3.853, 5.772, 6.119], [3.862, 1.933, 6.138], [7.721, 5.772, 6.14], [7.673, 1.923, 6.162], [1.926, 1.938, 7.473], [1.95, 5.736, 7.501], [5.775, 5.742, 7.47], [5.748, 1.944, 7.568], [5.708, -0.05, 8.838], [1.971, 0.002, 8.896], [5.748, 3.88, 8.915], [1.931, 3.817, 8.953], [7.647, 7.227, 10.041], [3.905, 6.982, 10.242], [7.644, 4.48, 10.218], [3.966, 4.249, 10.512], [2.084, 1.929, 10.983], [7.714, 0.864, 12.134], [3.928, 0.609, 12.226], [2.042, 4.422, 12.37], [5.74, 4.533, 12.421], [0.082, 6.042, 12.542], [3.836, 5.97, 12.764], [3.937, 2.965, 13.36], [0.033, 3.067, 13.428], [5.843, 0.421, 14.046], [1.966, 0.411, 14.055], [2.022, 5.159, 14.627], [5.785, 5.187, 14.665], [3.897, 6.652, 15.287], [0.053, 6.618, 15.272], [1.983, 2.84, 15.384], [5.827, 2.836, 15.386], [0.051, 4.31, 16.212], [3.896, 4.321, 16.207], [0.053, 1.397, 16.616], [3.901, 1.397, 16.627], [5.825, 6.601, 17.262], [1.975, 6.604, 17.262], [5.83, 3.679, 17.803], [1.975, 3.673, 17.804], [0.051, 5.191, 18.56], [3.897, 5.193, 18.573], [5.832, 1.34, 18.603], [1.973, 1.341, 18.607], [0.047, 2.862, 19.371], [3.903, 2.852, 19.372], [0.051, 7.636, 19.897], [3.903, 7.636, 19.905], [5.843, 5.133, 20.527], [1.965, 5.14, 20.545]]}}], "notes_on_the_results": {"notes": ["in cells 1, 2 and 3 the two interfaces together are rich in the semiconductor's anions, as the search could choose among a face's endings and add atoms; a real contact with fewer to draw on could have another barrier", "in 1 of its 3 cells the two crystals have mixed, so the interface isn't abrupt: the barrier there is that of the mixed layer found, and not of the contact's own crystal and face, and the interface energy includes the heat of that reaction, as far as this thin cell and short search let it go", "the search could add or remove atoms at the chemical potentials given, as if from a reservoir, and the interface energy includes what that gained; had the two crystals been their only source, with pure elements left over, the same cells would give 1.80 J/m², or less if those elements reacted in turn"]}, "run_times": ["structure search with the learned potential PET-MAD, 5 runs (114 to 155 atoms): 522 to 1,252 s each on 16 vCPUs (AMD EPYC, Intel Xeon).", "r²SCAN relaxation in our DFT code, 3 runs (114 to 155 atoms): 96 to 121 s each on 16 vCPUs (AMD EPYC, Intel Xeon).", "r²SCAN single point in our DFT code (155 atoms): 1,949 s on 16 vCPUs (Intel Xeon).", "r²SCAN single point in our DFT code, 2 runs (114 to 124 atoms): 111 to 167 s each on 16 vCPUs (AMD EPYC)."]}